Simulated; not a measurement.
{"formula": "CsKFe2Br8", "space_group": "P-1", "property": "band gap", "method": {"name": "HSE06, without phonons or spin–orbit coupling", "program": "dft", "known_error": "In our tests on 44 magnetic insulators of 3d metals, HSE06 missed the measured gap, mostly an edge of absorption, by 0.7 eV on average, and was usually too wide."}, "notes": ["Whether the gap is direct is judged in the zone of the magnetic cell, which is twice as large as the crystal's primitive cell and folds its bands.", "Excitations within a partly filled d shell can absorb light far below this gap.", "The remaining notes are on the crystal's structure and ground state.", "r²SCAN+U+rVV10 can choose the wrong magnetic order, or give one to a crystal that really has none."], "structure": {"cell": {"a": 6.354, "b": 6.559, "c": 11.255, "alpha": 88.41, "beta": 86.96, "gamma": 71.72}, "sites": [["Cs", "1a", 0, 0, 0], ["K", "1b", 0, 0, 0.5], ["Fe", "2i", 0.4758, 0.4218, 0.2615], ["Br", "2i", 0.139, 0.6332, 0.7391], ["Br", "2i", 0.2896, 0.7942, 0.2607], ["Br", "2i", 0.3813, 0.2708, 0.4397], ["Br", "2i", 0.4068, 0.2732, 0.085]], "relaxed_in": "r²SCAN+U+rVV10 (U = 2.5 eV on Fe)", "starting_structure": "a calculated one from the Alexandria database"}, "values": {"band_gap_eV": 3.04, "gap_type": "direct", "least_direct_gap_eV": 3.04, "sizes_of_the_largest_moments_within_atomic_spheres_μB": {"Fe": 3.93, "Br": 0.14}}, "ground_state": {"method": "r²SCAN+U+rVV10", "program": "dft", "energy_above_hull_meV_per_atom": 36, "band_gap_eV": 2.28, "magnetic_order": "antiferromagnetic"}, "notes_on_the_results": {"notes": ["The remaining notes are on the crystal's structure and ground state.", "The crystal's relaxation began in space group C2/m with 12 atoms in the primitive cell, and didn't keep that symmetry."]}, "run_times": {"this_property": ["HSE06 single point with band energies (24 atoms, 8 k-points, bands at 5 k-points, spin-polarised): 59 s on 32 vCPUs (Intel Xeon)."]}}